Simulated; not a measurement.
{"formula": "Cs2AuTaS4", "space_group": "Fddd", "property": "band gap", "method": {"name": "HSE06, without phonons or spin–orbit coupling, but for the values that name the coupling", "program": "dft", "known_error": "In our tests on 150 semiconductors to which it gave 1 to 4 eV, HSE06 missed the measured gap by 0.3 eV on average, and was up to about 1 eV too narrow in ionic ones."}, "notes": ["HSE06's band edges were sought on its k-mesh, at points where the ground state's bands lie at or near their edges, and where its own levels pointed to a narrower gap. So a place that symmetry doesn't fix is usually taken from those bands, and is only rough.", "The change that spin–orbit coupling makes to the gap is from HSE06 made self-consistent with it.", "In our tests on 16 gaps under 4 eV, HSE06 with the coupling was 0.2 eV narrower than measured on average, and it can be 1 eV narrower in an ionic crystal.", "Coordinates of k are in the reciprocal axes of the conventional cell."], "values": {"band_gap_eV": 3.17, "gap_type": "indirect", "valence_top_at": "near k = (0.52, 0, 0.05)", "conduction_bottom_at": "near k = (0, 0.83, 0)", "least_direct_gap_eV": 3.36, "least_direct_gap_at": "near k = (0.49, 0.01, 0.02)", "band_gap_with_spin_orbit_eV": 3.11, "least_direct_gap_with_spin_orbit_eV": 3.29}, "structure": {"origin_choice": 2, "cell": {"a": 5.834, "b": 14.07, "c": 24.403}, "sites": [["Cs", "16g", 0.125, 0.125, 0.4448], ["Au", "8a", 0.125, 0.125, 0.125], ["Ta", "8b", 0.125, 0.125, 0.625], ["S", "32h", 0.0942, 0.2785, 0.9299]], "relaxed_in": "r²SCAN+rVV10", "starting_structure": "a calculated one, made by putting other elements into a structure from the Materials Project or the Crystallography Open Database and relaxing it with the learned potential PET-OMat"}, "ground_state": {"method": "r²SCAN+rVV10", "program": "dft", "energy_above_hull_meV_per_atom": 19, "band_gap_eV": 2.55, "band_gap_with_spin_orbit_eV": 2.47, "magnetic_order": "none"}, "run_times": {"this_property": ["HSE06 single point with band energies (16 atoms, 24 k-points, bands at 4 k-points): 33 s on 32 vCPUs (Intel Xeon).", "HSE06 single point with band energies (16 atoms, 12 k-points, bands at 3 k-points): 28 s on 16 vCPUs (Intel Xeon).", "HSE06+SOC single point with band energies (16 atoms, 12 k-points, bands at 3 k-points): 90 s on 32 vCPUs (Intel Xeon).", "Together these used 73 vCPU-minutes."]}}